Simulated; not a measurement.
{"formula": "Li4CrNbO6", "space_group": "C2", "property": "band gap", "method": {"name": "HSE06, without phonons or spin–orbit coupling", "program": "dft", "known_error": "In our tests on 44 magnetic insulators of 3d metals, HSE06 missed the measured gap, mostly an edge of absorption, by 0.7 eV on average, and was usually too wide."}, "notes": ["Whether the gap is direct is judged in the zone of the magnetic cell, which is twice as large as the crystal's primitive cell and folds its bands.", "Excitations within a partly filled d shell can absorb light far below this gap.", "The remaining notes are on the crystal's structure and ground state.", "r²SCAN+U can choose the wrong magnetic order, or give one to a crystal that really has none."], "caution": "The crystal's structure or ground state is in some doubt; see the notes after the results.", "structure": {"cell": {"a": 5.104, "b": 8.836, "c": 5.105, "beta": 109.46}, "sites": [["Li", "2a", 0, 0, 0], ["Li", "2a", 0, 0.3176, 0], ["Li", "2a", 0, 0.674, 0], ["Li", "2b", 0, 0.1611, 0.5], ["Cr", "2b", 0, 0.829, 0.5], ["Nb", "2b", 0, 0.4949, 0.5], ["O", "4c", 0.2253, 0.6615, 0.7342], ["O", "4c", 0.2467, 0.486, 0.2705], ["O", "4c", 0.2476, 0.8383, 0.2689]], "relaxed_in": "r²SCAN+U (U = 1 eV on Cr)", "starting_structure": "a calculated one from the Open Quantum Materials Database"}, "values": {"band_gap_eV": 4.27, "gap_type": "indirect, but nearly direct", "least_direct_gap_eV": 4.29, "sizes_of_the_largest_moments_within_atomic_spheres_μB": {"Cr": 2.44}}, "ground_state": {"method": "r²SCAN+U", "program": "dft", "energy_above_hull_meV_per_atom": 19, "band_gap_eV": 3.0, "magnetic_order": "antiferromagnetic", "kind_of_order_is_decided_in_this_method": false}, "notes_on_the_results": {"notes": ["The remaining notes are on the crystal's structure and ground state.", "The magnetic order is undecided, since the lowest states are too close to rank with confidence.", "The gap depends on the order: in r²SCAN+U and on the same k-points, another state, with a net moment of 3.0 μB per formula unit, has a gap that is 0.21 eV narrower."]}, "run_times": {"this_property": ["HSE06 single point with band energies (24 atoms, 32 k-points, bands at 6 k-points, spin-polarised): 65 s on 16 vCPUs (Intel Xeon)."]}}